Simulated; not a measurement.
{"formula": "KCu2VS4", "space_group": "Ama2", "property": "large polarons", "method": {"name": "r²SCAN, by Fröhlich's model and Feynman's solution of it, from the band masses, the Born charges and the vibrations at Γ", "program": "dft", "known_error": "In our tests on six simple semiconductors and halides, the electrons' coupling lay within 20% of the value that follows from measurements in five (listed by Devreese, arXiv:cond-mat/0004497) and was half of it in CuCl (whose measured phonon we took from memory), and holes, edges of d or f bands and compounds of Pb, Bi or Po weren't tested."}, "notes": ["Masses are in electron masses, at the polar phonons' energy from each band edge, and α is the Fröhlich coupling. The model leaves out short-range forces, which can trap a carrier whatever its α.", "Here k is in the reciprocal vectors of the cell that is given.", "The remaining notes are on the crystal's structure and ground state.", "r²SCAN puts Cu's and Ag's filled d levels too high, so such a compound's gap is typically 0.6 to 1.1 eV too narrow, and can close."], "caution": "Some of these results are doubtful; see the notes after them.", "structure": {"cell": {"a": 7.345, "b": 17.975, "c": 5.368}, "sites": [["K", "4b", 0.25, 0.1822, 0], ["Cu", "4a", 0, 0, 0.2585], ["Cu", "4b", 0.25, 0.393, 0.2407], ["V", "4b", 0.25, 0.3906, 0.741], ["S", "4b", 0.25, 0.2938, 0.5049], ["S", "4b", 0.25, 0.4923, 0.5063], ["S", "8c", 0.0072, 0.3915, 0.976]], "relaxed_in": "r²SCAN", "starting_structure": "a calculated one from the Materials Project"}, "values": {"electron_frohlich_coupling": null, "electron_polaron_binding_meV": null, "electron_polaron_mass_m_e": null, "hole_frohlich_coupling": null, "hole_polaron_binding_meV": null, "hole_polaron_mass_m_e": null, "mean_longitudinal_polar_phonon_meV": null}, "ground_state": {"method": "r²SCAN", "program": "dft", "energy_above_hull_meV_per_atom": 0, "magnetic_order": "none"}, "notes_on_the_results": {"notes": ["A polar vibration is so soft that the coupling depends on small errors in the forces. The lowest polar one lies at 43 cm⁻¹, and its kinetic energy is 46% K, 35% S and 16% Cu. Adding (2.5 meV)² to the square of each vibration's energy changes the coupling by more than our limit of 8%.", "ε∞ is 5.59 and ε₀ is 10.5, and 1/ε∞ − 1/ε₀, as a mean over directions, is 0.0829. The longitudinal polar modes that screen most lie between 6 and 58 meV. One mean stands for them only roughly. Of all this, only ε∞ counts as a value.", "Electrons, at Γ: the conductivity mass is 3.4, and α uses ⟨√m⟩² = 4.3. Summed over the polar modes, α is 6.25, and with a mean phonon of 13 meV the length √(ħ/2mω) is 8.3 Å. The polaron is bound by 90.8 meV, and its mass is 57. With the band's anisotropy, the coupling is taken to add to the polaron's mass as α = 7.19 would in a round band. By direction and band, the masses run from about 2.2 to 26 or more, so one mass stands for them only roughly. The polaron's binding and mass are unsure, since so strongly coupled a carrier may well trap itself and hop, which a large polaron's model doesn't describe. Another valley at a point near k = (0, 0, 0.45), 0.09 eV further from the gap, is left out. None of these numbers for the electrons counts as a value, since they rest on that soft vibration.", "Holes, at the zone-boundary point k = (0, 0.5, 0.5): the conductivity mass is 1.1, and α uses ⟨√m⟩² = 1.2. Summed over the polar modes, α is 3.01, and with a mean phonon of 13 meV the length √(ħ/2mω) is 15.6 Å. The polaron is bound by 42.3 meV, and its mass is 2.2. None of these numbers for the holes counts as a value, since they rest on that soft vibration, and since in r²SCAN another valley at the zone-boundary point k = (0, 1, 0), or a flat stretch of the band, lies within 0.05 eV of their edge, and the model leaves that out.", "With so narrow a calculated gap, ε∞ and a light band's mass can be far off, and the polarons' values with them."]}, "run_times": {"this_property": ["r²SCAN DFPT Γ-point phonons, permittivity and Born charges with their ground state (16 atoms, 72 k-points, further k-points of its own for the field's response): 6.8 min on 4 vCPUs (Intel Xeon Platinum 8488C).", "r²SCAN DFPT Γ-point phonons with their ground state (16 atoms, 240 k-points): 9 s on one H100 GPU.", "r²SCAN single point with band energies, 2 runs (16 atoms, 36 k-points): 13 s (bands at 56 k-points) and 25 s (bands at 105 k-points) on 16 vCPUs (AMD EPYC).", "r²SCAN single point with band energies, 6 runs (16 atoms, 36 k-points): from 26 s (bands at 7 k-points) to 38 s (bands at 15 k-points) on 4 vCPUs (Intel Xeon), summing to 3.1 min.", "Together these used 50 vCPU-minutes and 9 s of an H100."]}}